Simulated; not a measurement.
{"formula": "MnSnTeO6", "space_group": "P-31c", "property": "Bader charges", "method": {"name": "r²SCAN+U (U = 1.7 eV on Mn), with Bader's analysis of the density", "program": "our DFT code", "known_error": "In our tests on over 100 crystals, our DFT code's and VASP's mean charges of an element differed by 0.01 e in the median, and by about 0.3 e at most, in perchlorates, where our DFT code's match a calculation with all the electrons."}, "notes": ["A Bader charge is not an oxidation state: in a salt it's usually smaller, and in an alloy it also counts how the atoms share the space.", "Our own script averages the atoms' charges, and gives any maximum of the density on a bond between two like atoms of a non-metal or metalloid to those atoms.", "The values leave out spin–orbit coupling.", "The remaining notes are on the crystal's structure and ground state.", "In our tests on oxides of divalent Mn or Ni, the gap in r²SCAN with a U was mostly too narrow, by up to 1.8 eV.", "r²SCAN+U can choose the wrong magnetic order, or give one to a crystal that really has none."], "caution": "The crystal's structure or ground state is in some doubt; see the notes after the results.", "values": {"mean_charges_e": {"Mn": 1.63, "Sn": 2.57, "Te": 3.4, "O": -1.27}, "mean_basin_volumes_Å3": {"Mn": 10.7, "Sn": 10.0, "Te": 8.5, "O": 13.5}}, "structure": {"cell": {"a": 5.244, "c": 9.256}, "sites": [["Mn", "2b", 0, 0, 0], ["Sn", "2c", "1/3", "2/3", 0.25], ["Te", "2d", "2/3", "1/3", 0.25], ["O", "12i", 0.019, 0.3661, 0.6344]], "relaxed_in": "r²SCAN+U (U = 1.7 eV on Mn)", "starting_structure": "a calculated one from the Alexandria database"}, "ground_state": {"method": "r²SCAN+U", "program": "our DFT code", "energy_above_hull_meV_per_atom": 49, "magnetic_order": "antiferromagnetic"}, "notes_on_the_results": {"notes": ["The remaining notes are on the crystal's structure and ground state.", "The crystal lies 49 meV per atom above another structure of this formula, one from OQMD in space group P321.", "In rougher runs, whose k-points may differ, another magnetic order lies only 2.6 meV per Mn above the one that is given, and has a gap in r²SCAN+U that is about 0.3 eV narrower."]}, "run_times": {"this_property": ["Our DFT code, r²SCAN+U single point with Bader charges (18 atoms, 196 k-points, spin-polarised): 17 s on 16 vCPUs (AMD EPYC)."]}}